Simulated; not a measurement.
{"formula": "Ca5Si2Sb", "space_group": "I4/mcm", "property": "magnetic ground state among collinear orders", "method": {"name": "r²SCAN", "program": "dft", "known_error": "On insulators without a U in our tests, it told rightly whether a magnet has a net moment or is an antiferromagnet in 124 of 135, missed measured ordered moments by 0.4 μB on average, and gave an order to 9 of 22 that really have none. Its competing phases and elements may have used any of our builds. Put on one zero, their energies agreed within 0.13 meV per atom in nine of ten, but about one magnetic run in fifty ended in another state."}, "notes": ["The moments are spins alone, and a site's is that within a sphere whose radius is about 0.4 of its atom's shortest bond.", "A label such as Ca2 counts that element's sites, in the structure's order.", "The values leave out spin–orbit coupling."], "caution": "Some of these results are doubtful; see the notes after them.", "values": {"magnetic_order": "antiferromagnetic", "kind_of_order_is_decided_in_this_method": true, "net_moment_μB_per_formula_unit": 0.0, "site_moments_μB": {"Ca2": [0.04, -0.04], "Sb": [0.02, -0.02]}, "list_of_orders": [{"order": "the ground state's order (spins opposed in half of the Ca2–Ca2 pairs at 3.70 Å and half at 4.11 Å)", "energy_meV_per_magnetic_atom": -6.8}, {"order": "spins opposed in none of the Ca2–Ca2 pairs at 3.70 Å and all at 4.11 Å", "energy_meV_per_magnetic_atom": -3.7}, {"order": "spins opposed in all of the Ca2–Ca2 pairs at 3.70 Å and all at 4.11 Å", "energy_meV_per_magnetic_atom": -3.0}, {"order": "parallel spins", "energy_meV_per_magnetic_atom": 0}]}, "structure": {"cell": {"a": 7.772, "c": 14.745}, "sites": [["Ca", "4c", 0, 0, 0], ["Ca", "16l", 0.1706, 0.6706, 0.1395], ["Si", "8h", 0.3859, 0.8859, 0], ["Sb", "4a", 0, 0, 0.25]], "relaxed_in": "r²SCAN", "starting_structure": "a calculated one from the Alexandria database"}, "ground_state": {"method": "r²SCAN", "program": "dft", "energy_above_hull_meV_per_atom": 0}, "notes_on_the_results": {"notes": ["By their coarse meshes of k-points, the list's energies can be several meV off.", "Spins are opposed in half of the Ca2–Ca2 pairs at 3.70 Å and in none at 3.75 Å. Each spin is spread over several atoms or lies between them. The spin density's absolute value adds up to 0.86 μB per formula unit, and the moments within atomic spheres, without their signs, to 0.19. The state that counts as parallel spins has a net moment of 0.96 μB per formula unit.", "This is the lowest state found from 15 collinear starts. The list's distances and energies, per magnetic atom, are from rougher runs with fewer k-points, on the structure relaxed from parallel spins. With the full k-points, and relaxed only where that promised a gain, this state lies 7.0 meV per magnetic atom below parallel spins. Relaxing this order promised next to no gain, so its structure is the one to which the parallel start relaxed. Most of the moment lies outside the spheres of the atoms that count as magnetic, so these energies aren't couplings between those atoms' spins. The list leaves out the starts that lost their opposed spins, or that were compared only on other k-points. The atoms that count as magnetic here are 4/5 of the Ca.", "The ground state's band edges weren't searched for again with spin–orbit coupling, so its gap with that may be too wide."]}}